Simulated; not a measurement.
{"formula": "CaNiAs", "space_group": "P6_3/mmc", "property": "Bader charges", "method": {"name": "r²SCAN, with Bader's analysis of the density", "program": "our DFT code", "known_error": "In our tests on over 100 crystals, our DFT code's and VASP's mean charges of an element differed by 0.01 e in the median, and by about 0.3 e at most, in perchlorates, where our DFT code's match a calculation with all the electrons."}, "notes": ["A Bader charge is not an oxidation state: in a salt it's usually smaller, and in an alloy it also counts how the atoms share the space.", "Our own script averages the atoms' charges, and gives any maximum of the density on a bond between two like atoms of a non-metal or metalloid to those atoms.", "Electrons between the atoms, as in an electride, count as an atom's unless the density has a maximum there."], "caution": "The crystal's structure or ground state is in some doubt; see the notes after the results.", "structure": {"cell": {"a": 3.984, "c": 8.423}, "sites": [["Ca", "2a", 0, 0, 0], ["Ni", "2c", "1/3", "2/3", 0.25], ["As", "2d", "1/3", "2/3", 0.75]], "relaxed_in": "r²SCAN", "starting_structure": "a calculated one from the Alexandria database"}, "values": {"mean_charges_e": {"Ca": 1.42, "Ni": -0.34, "As": -1.08}, "mean_basin_volumes_Å3": {"Ca": 13.6, "Ni": 17.8, "As": 26.5}}, "ground_state": {"method": "r²SCAN", "program": "our DFT code", "energy_above_hull_meV_per_atom": 0, "magnetic_order": "ferromagnetic", "kind_of_order_is_decided_in_this_method": false}, "notes_on_the_results": {"notes": ["The remaining notes are on the crystal's structure and ground state.", "The magnetic order is undecided, since the lowest states are too close to rank with confidence. DFT often gives a metal weak moments that the real one lacks, so this one's may not be real."]}, "run_times": {"this_property": ["Our DFT code, r²SCAN single point with Bader charges (6 atoms, 882 k-points, spin-polarised): 55 s on 4 vCPUs (AMD EPYC)."]}}